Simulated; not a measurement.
{"formula": "SrPt3Rh4O12", "space_group": "Im-3", "property": "a calculation that gave no result", "of": {"calculation": "magnetocrystalline anisotropy", "settings": {"functional": "r2SCAN", "self-consistent": false}}, "method": {"name": "magnetocrystalline anisotropy, for the crystal as relaxed in r²SCAN", "program": "dft"}, "notes": ["The remaining notes are on the crystal's structure and ground state.", "Without a U, r²SCAN can turn an insulating oxide or halide with moments into a metal.", "r²SCAN can give a metal moments that are too large, or that the real one lacks, and can choose the wrong order."], "structure": {"cell": {"a": 7.598}, "sites": [["Sr", "2a", 0, 0, 0], ["Pt", "6b", 0, 0.5, 0.5], ["Rh", "8c", 0.25, 0.25, 0.25], ["O", "24g", 0, 0.1736, 0.3096]], "relaxed_in": "r²SCAN", "starting_structure": "a calculated one from the Alexandria database"}, "ground_state": {"method": "r²SCAN", "program": "dft", "energy_above_hull_meV_per_atom": 41, "magnetic_order": "ferromagnetic"}, "notes_on_the_results": {"notes": ["No orbital moments are given, since the spins' response to spin–orbit coupling could not be solved. By its cubic symmetry the crystal has no anisotropy of second order."]}, "run_times": {"this_calculation": ["r²SCAN single point with force-theorem magnetic anisotropy, stopped by an error (20 atoms, 6×6×6 k-mesh, spin-polarised): 32 s on 16 vCPUs (Intel Xeon)."]}}